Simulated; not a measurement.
{"film": "amorphous In–Ta oxide (In:Ta = 5:1)", "defect": "one added H", "series": "Added H atoms in amorphous In–Ta oxide (In:Ta = 5:1), from site to site", "method": "Plane-wave PAW DFT in our DFT code, at the one k-point (¼, ¼, ¼) and at the film's own fixed lattice. r²SCAN found the structures, with the middle of a smooth cutoff at 330 eV in the searches and then at 540 eV. HSE06, DD-PBE0 and HISS are single points at those structures, at 510 eV. DD-PBE0 has 1/ε∞ = 0.243 of exact exchange, by the film's calculated ε∞, and HISS is a double range-separated hybrid. An even number of electrons was relaxed without spin, and then tested for a lower magnetic state in r²SCAN, but in the hybrids' single points only at saddles with a narrow gap, and where Ta has about a fifth or more of r²SCAN's highest filled level. \"HSE06, relaxed\" is no single point, but has each structure converged again in HSE06. At each charge DFT relaxed starting structures about the site, and for a full shell that stayed there a learned potential proposed more. The lowest form at the site was taken, which needn't be the lowest in the cell. Where hops were searched, it then settled, step by step, into any lower minimum that it reaches with its electrons kept, either over less than 0.2 eV or, if that minimum is no hop away, by a way no higher than its lowest hop. Values are for the settled form unless they say otherwise. No search was made for single electrons on one or two Ta ions, which r²SCAN may not hold. H was searched throughout one sphere, of radius 3.5 Å about an O, so its forms lie at different places. At +1 it's a hydroxyl. At −1 it was searched as H⁻ on metal, and separately as a hydroxyl beside two electrons that metals trap within 4.2 Å of the H, and a level takes the lower of those in each method unless it says otherwise. That second search mostly began by drawing two metals together as the O between them made way, or by making room for a lone pair on any Sn, Sb or Ge. It had no learned potential, hops or settling, so how fast its form arises is unknown, and charge 0 wasn't started from it. A hop moves an O or H by over 1.5 Å to another site, or changes what an H is bonded to. It keeps any trapped electrons at every minimum and saddle on its way, and in r²SCAN has a barrier back of at least 0.15 eV. Its barrier is r²SCAN's highest saddle over the start, with no zero-point energy or correction for images. Where it has several, those within 0.1 eV of that one were tested too, and some lower ones, as where its prefactor is large. Its rate adds the waiting time over any of them that lengthens the wait by a quarter or more in some method. An untested one may still be the slowest. A rate is along that one way, and counts no time in any minimum but the start. A hop's end may fall further. A single hop may be undone, so these aren't the activation energies of diffusion. Climbing-image nudged elastic bands (NEBs) ran towards the likeliest neighbouring minima. A saddle was sought at each hump, and any that converged was relaxed down both sides, until saddles, or NEBs with no hump, joined the two ends, or a few rounds had run. The lowest hops found are given, with each sort of end in turn. Rates are from harmonic transition-state theory with quantum modes and no thermal expansion, times Skodje and Truhlar's tunnelling factor for a parabolic barrier. A prefactor is one saddle's rate divided by exp(−barrier/kT), so it includes the zero-point energy, which the barrier leaves out. Every method's rate has r²SCAN's prefactor, in which any other mode within 15 cm⁻¹ of zero counts as 15. The modes are the whole cell's, at the lower cutoff. Structures and charges are r²SCAN's. A metal counts as bonded to O and to H within 2.65 and 2.45 Å for In and 2.6 and 2.3 Å for Ta. A bond to O is broken or made if it passes that by 0.15 Å on both sides. Coordinates are in Å from the O, the vacant site, the H or the middle of two H.", "film's_making": "The film is modelled by 6 cubic and periodic cells of 160 atoms, with no surface and no hydrogen of their own. They're fully oxidised (In at +3, Ta at +5), so no cation dopes them, and they have no carriers. A learned potential cooled each from a melt, at 30 K/ps from 1,900 to 700 K, at no pressure. Its cations began mixed at random, and cells so small can't show whether they would separate. r²SCAN relaxed the cells to zero pressure, though a cube keeps a shear stress, mostly of 1 to 2 GPa, and aged them: it put a vacancy (neutral, and +2) or a proton at each O, or a hydride beside each metal atom, relaxed, undid that and relaxed again, and kept forms that were over 0.04 eV lower with no O–O or metal–metal bond. A wider search can still find lower ones. A sputtered or ALD film isn't made so, and its structure may differ.", "known_errors": "A random sample of defects was repeated, across some tens of amorphous oxides of In or Sn with various other cations. At the same structures, 55 r²SCAN barriers differed in VASP by 0.04 eV (root mean square; 5% of their mean). Against the RPA at the same structures, 227 barriers differed by 14% of their mean in r²SCAN, 8% in HSE06, 7% in DD-PBE0 and 18% in HISS (root mean squares). On average r²SCAN's were 7% lower, and HISS's 7% higher. The following tests are of the same methods in amorphous In–Ga–Zn oxides, and not in this film. At 34 sites r²SCAN's search was repeated with twice the effort and another seed. Of their 50 lowest barriers, 37 stayed within 0.05 eV. The rest moved by a median of 24%, and three several-fold, mostly as the defect began in another form. At the full cutoff and with opposite finite differences, 12 hops' r²SCAN prefactors moved by 0.08 of a decade (root mean square; 20%), but the harmonic approximation itself wasn't tested. Converged again in cells eight times as large, in r²SCAN at the lower cutoff, 61 barriers moved by 0.10 eV (root mean square; 12% of their mean), and most where the defect rearranges the film widely. Nine more had saddles whose filled level lay over r²SCAN's conduction edge or within 0.3 eV of it, and at least four of those ionised. Even with their electrons kept at the defect, the nine fell by 25% on average (17% in HSE06 at those structures), and two by over 75%. ", "lab_check": "Nothing that this method gives for defects in this film has been checked against measurements. Against six measured amorphous oxides with Sn or Mg, HSE06's gaps were on average 31% too narrow, and HISS's and DD-PBE0's 12 and 15% off (root mean squares). What follows is of the same method in oxides of In, Ga and Zn alone. We found no measurement of single hops in a film, or of H⁻'s, so only H⁺'s long-range diffusion was tested. For H⁺ in crystalline In₂O₃, HSE06's diffusivity at 450 °C was 6 times the measured one, within our bar of 30 times, but its activation energy was 44% (0.21 eV) too high, which misses our bar of 25%. In amorphous InGaZnO₄, HSE06's diffusivity (a geometric mean of eight cells) was off from four measured ones by a factor of 12 (from the logarithms' root mean square), within the bar of 30, being about 12 times too low at 100 °C and 19 times too high at 400. Its activation energy was 54% (0.44 eV) over the slope through those four, which misses the bar of 25%, and the other methods' were 46 to 68% over. The search was widened after the first comparison, in which HSE06 had a factor of 14 and 61%. The four are from one study, by way of a later paper's figure, of films rich in H whose ratio we took to be 1:1:1, and don't lie on one line: deuterium's slope up to 200 °C is 0.89 eV, and H's from 300 °C is 1.29. In crystalline ZnO, where we set no bar as measured slopes disagree, HSE06's diffusivity at 300 °C was about 85 times two measured ones, which traps may lower. Models of films' anneals and transistors' drift that were built on like calculations have missed their tests against measurements.", "cell": {"atoms": "In50 Ta10 O100", "side_Å": 12.79, "film's_density_g/cm³": 7.25}, "site": "cell 1, site 140, an O that was chosen at random, apart from its cell's others", "charges": [{"charge": "+1", "start": {"hydrogen_is": "a hydroxyl", "hydrogen": [{"nearest_O_Å": 0.998, "next_O_Å": 1.62, "between_those_O_Å": 2.61, "nearest_O's_metals": "Ta at 2.13 Å (6 O), In at 2.19 Å (6 O)", "Bader_charge_e": 0.61}]}, "search": "30 relaxations at neighbouring places, 64 NEBs and 71 saddles", "hops": [{"hop": "the proton moves to another O", "saddles_on_the_way": 2, "at_the_highest": "H turns on its O", "H_moves_Å": [3.32], "film's_change": {"furthest_move": "O by 0.67 Å", "move_over_0.5_Å": "1 O", "bonds_made": "1 Ta–O"}, "saddle": {"its_unstable_mode_moves_most": "H", "hydrogen": [{"nearest_O_Å": 0.972, "next_O_Å": 2.13, "between_those_O_Å": 2.88, "nearest_O's_metals": "In at 2.15 Å (5 O), In at 2.15 Å (6 O)", "Bader_charge_e": 0.56}], "atoms_within_3.5_Å_of_the_moving_H_xyz": "H 0.00 0.00 0.00; O 0.92 0.28 0.12; O -1.82 1.06 -0.31; O -0.86 -1.95 0.17; In 0.14 2.27 -0.11; In 1.37 -1.79 0.46; O -0.04 -0.35 -2.52; In -1.89 -0.79 -1.55; O 0.73 -1.62 2.42; O -0.51 2.37 1.89; In -1.44 -1.98 2.27; In -2.37 1.48 1.88", "imaginary_wavenumber_cm⁻¹": 170}, "end": {"hydrogen_is": "a hydroxyl", "hydrogen": [{"nearest_O_Å": 1.034, "next_O_Å": 1.57, "between_those_O_Å": 2.6, "nearest_O's_metals": "In at 2.14 Å (5 O), In at 2.17 Å (5 O), In at 2.32 Å (6 O)", "Bader_charge_e": 0.62}]}, "end_over_the_start_eV": {"r²SCAN": -0.02, "HSE06": 0.08, "DD-PBE0": 0.07, "HISS": 0.25}, "barrier_eV": {"HSE06": 0.91, "DD-PBE0": 0.9, "HISS": 1.03}, "barrier's_range_across_methods": {"eV": 0.19, "percent_of_their_mean": 21}, "zero-point_change_eV": -0.03, "rates": {"100 °C": {"prefactor_THz": 17.0, "log10_of_the_rate_per_second": {"r²SCAN": 1.9, "HSE06": 0.9, "DD-PBE0": 1.0, "HISS": -0.7}, "range_in_decades": 2.6, "H's_rate_over_D's": 1.1}, "250 °C": {"prefactor_THz": 17.0, "log10_of_the_rate_per_second": {"r²SCAN": 5.1, "HSE06": 4.5, "DD-PBE0": 4.5, "HISS": 3.3}, "range_in_decades": 1.9, "H's_rate_over_D's": 1.1}, "400 °C": {"prefactor_THz": 17.0, "log10_of_the_rate_per_second": {"r²SCAN": 6.9, "HSE06": 6.4, "DD-PBE0": 6.5, "HISS": 5.5}, "range_in_decades": 1.5, "H's_rate_over_D's": 1.1}}}, {"hop": "the proton moves to another O", "saddles_on_the_way": 2, "H_moves_Å": [3.68], "film's_change": {"furthest_move": "O by 0.53 Å", "move_over_0.5_Å": "1 O", "bonds_broken": "1 In–O", "bonds_made": "1 Ta–O"}, "saddle": {"its_unstable_mode_moves_most": "H", "hydrogen": [{"nearest_O_Å": 1.209, "next_O_Å": 1.28, "between_those_O_Å": 2.42, "nearest_O's_metals": "Ta at 1.94 Å (6 O), In at 2.25 Å (6 O)", "Bader_charge_e": 0.6}], "atoms_within_3.5_Å_of_the_moving_H_xyz": "H 0.00 0.00 0.00; O 1.10 -0.26 0.42; O -1.25 -0.22 -0.11; In -0.47 -1.03 1.83; In -1.07 -0.93 -2.07; O 1.09 -0.74 -2.23; Ta 2.51 -0.41 -0.91; O -0.74 2.74 0.69; O -0.46 0.86 2.87; O 2.52 1.49 -1.28; O -0.29 -3.06 0.93", "imaginary_wavenumber_cm⁻¹": 1167}, "end": {"hydrogen_is": "a hydroxyl", "hydrogen": [{"nearest_O_Å": 0.988, "next_O_Å": 1.88, "between_those_O_Å": 2.82, "nearest_O's_metals": "In at 2.16 Å (5 O), In at 2.29 Å (6 O), In at 2.45 Å (6 O)", "Bader_charge_e": 0.62}]}, "end_over_the_start_eV": {"r²SCAN": -0.24, "HSE06": -0.15, "DD-PBE0": -0.16, "HISS": -0.02}, "barrier_eV": {"HSE06": 0.98, "DD-PBE0": 0.98, "HISS": 1.1}, "barrier's_range_across_methods": {"eV": 0.16, "percent_of_their_mean": 16}, "zero-point_change_eV": -0.13, "rates": {"100 °C": {"prefactor_THz": 620.0, "log10_of_the_rate_per_second": {"r²SCAN": 2.1, "HSE06": 1.6, "DD-PBE0": 1.6, "HISS": -0.1}, "range_in_decades": 2.1, "H's_rate_over_D's": 5.8}, "250 °C": {"prefactor_THz": 130.0, "log10_of_the_rate_per_second": {"r²SCAN": 5.0, "HSE06": 4.7, "DD-PBE0": 4.7, "HISS": 3.5}, "range_in_decades": 1.5, "H's_rate_over_D's": 3.1}, "400 °C": {"prefactor_THz": 66.0, "log10_of_the_rate_per_second": {"r²SCAN": 6.8, "HSE06": 6.5, "DD-PBE0": 6.5, "HISS": 5.6}, "range_in_decades": 1.2, "H's_rate_over_D's": 2.3}}}, {"hop": "the proton moves to another O", "saddles_on_the_way": 2, "H_moves_Å": [1.73], "film's_change": {"furthest_move": "In by 1.05 Å", "move_over_0.5_Å": "2 In and 4 O", "bonds_broken": "6 In–O and 1 Ta–O", "bonds_made": "3 In–O and 1 Ta–O"}, "saddle": {"its_unstable_mode_moves_most": "H", "hydrogen": [{"nearest_O_Å": 1.241, "next_O_Å": 1.25, "between_those_O_Å": 2.49, "nearest_O's_metals": "In at 2.17 Å (6 O), In at 2.18 Å (5 O), In at 2.18 Å (6 O)", "Bader_charge_e": 0.6}], "imaginary_wavenumber_cm⁻¹": 1125}, "end": {"hydrogen_is": "a hydroxyl", "hydrogen": [{"nearest_O_Å": 0.98, "next_O_Å": 2.15, "between_those_O_Å": 3.05, "nearest_O's_metals": "In at 2.19 Å (6 O), In at 2.25 Å (6 O), In at 2.26 Å (5 O)", "Bader_charge_e": 0.59}]}, "end_over_the_start_eV": {"r²SCAN": 0.69, "HSE06": 0.86, "DD-PBE0": 0.85, "HISS": 1.08}, "barrier_eV": {"HSE06": 1.26, "DD-PBE0": 1.25, "HISS": 1.55}, "barrier's_range_across_methods": {"eV": 0.5, "percent_of_their_mean": 39}, "zero-point_change_eV": -0.15, "rates": {"100 °C": {"prefactor_THz": 95.0, "log10_of_the_rate_per_second": {"r²SCAN": -0.2, "HSE06": -3.0, "DD-PBE0": -2.9, "HISS": -6.9}, "range_in_decades": 6.7, "H's_rate_over_D's": 5.3}, "250 °C": {"prefactor_THz": 20.0, "log10_of_the_rate_per_second": {"r²SCAN": 3.2, "HSE06": 1.2, "DD-PBE0": 1.3, "HISS": -1.6}, "range_in_decades": 4.8, "H's_rate_over_D's": 3.0}, "400 °C": {"prefactor_THz": 9.3, "log10_of_the_rate_per_second": {"r²SCAN": 5.1, "HSE06": 3.5, "DD-PBE0": 3.6, "HISS": 1.4}, "range_in_decades": 3.7, "H's_rate_over_D's": 2.3}}, "notes": ["At the end, relaxing in HSE06 led to another structure, with a move of 0.6 Å, so that has no value."]}], "notes": ["It also shifts to and from a neighbouring place, over less than 0.2 eV and with too low a barrier back to count as a hop.", "At the start, relaxing in HSE06 led to another structure, with a move of 0.5 Å, so that has no value."]}, {"charge": "−1", "start": {"hydrogen_is": "H on metal", "hydrogen": [{"nearest_O_Å": 2.422, "its_metals": "In at 1.76 Å (5 O), In at 2.08 Å (5 O)", "Bader_charge_e": -0.43}]}, "search": "40 relaxations at neighbouring places, 15 NEBs and 19 saddles", "ionising": "It can give electrons to the conduction band, as it becomes a hydroxyl. In r²SCAN the lowest such way found has its top 0.80 eV over the start. That is only an upper bound, and has no rate, since the band lies well over its true edge at this k-point. That way is lower than any hop that was found at this charge, so in r²SCAN it would probably ionise first.", "hops": [{"hop": "H moves among the metals", "saddles_on_the_way": 1, "H_moves_Å": [3.22], "film's_change": {"furthest_move": "O by 1.83 Å", "move_over_0.5_Å": "15 O and 2 In", "bonds_broken": "9 In–O and 1 Ta–O", "bonds_made": "15 In–O and 1 Ta–O"}, "saddle": {"its_unstable_mode_moves_most": "H", "hydrogen": [{"nearest_O_Å": 2.105, "its_metals": "Ta at 1.89 Å (5 O), In at 1.90 Å (5 O)", "Bader_charge_e": -0.48}], "imaginary_wavenumber_cm⁻¹": 131}, "end": {"hydrogen_is": "H on metal", "hydrogen": [{"nearest_O_Å": 2.236, "its_metals": "In at 1.85 Å (5 O), Ta at 1.92 Å (6 O)", "Bader_charge_e": -0.49}]}, "end_over_the_start_eV": {"r²SCAN": -0.02, "HSE06": -0.06, "DD-PBE0": -0.06, "HISS": -0.13}, "barrier_eV": {"HSE06": 1.35, "DD-PBE0": 1.34, "HISS": 1.56}, "barrier's_range_across_methods": {"eV": 0.3, "percent_of_their_mean": 22}, "zero-point_change_eV": -0.03, "rates": {"100 °C": {"prefactor_THz": 52.0, "log10_of_the_rate_per_second": {"r²SCAN": -3.3, "HSE06": -4.5, "DD-PBE0": -4.4, "HISS": -7.4}, "range_in_decades": 4.1, "H's_rate_over_D's": 1.0}, "250 °C": {"prefactor_THz": 53.0, "log10_of_the_rate_per_second": {"r²SCAN": 1.6, "HSE06": 0.8, "DD-PBE0": 0.8, "HISS": -1.3}, "range_in_decades": 2.9, "H's_rate_over_D's": 1.0}, "400 °C": {"prefactor_THz": 53.0, "log10_of_the_rate_per_second": {"r²SCAN": 4.3, "HSE06": 3.7, "DD-PBE0": 3.7, "HISS": 2.0}, "range_in_decades": 2.3, "H's_rate_over_D's": 1.0}}}, {"hop": "H moves among the metals", "saddles_on_the_way": 1, "H_moves_Å": [3.5], "film's_change": {"furthest_move": "O by 1.26 Å", "move_over_0.5_Å": "4 O and 1 In", "bonds_broken": "3 In–O", "bonds_made": "6 In–O and 1 Ta–O"}, "saddle": {"its_unstable_mode_moves_most": "H", "hydrogen": [{"nearest_O_Å": 2.085, "its_metals": "In at 1.81 Å (4 O), Ta at 2.00 Å (6 O)", "Bader_charge_e": -0.42}], "imaginary_wavenumber_cm⁻¹": 127}, "end": {"hydrogen_is": "H on metal", "hydrogen": [{"nearest_O_Å": 2.142, "its_metals": "In at 1.70 Å (4 O)", "Bader_charge_e": -0.33}]}, "end_over_the_start_eV": {"r²SCAN": 0.36, "HSE06": 0.57, "DD-PBE0": 0.54, "HISS": 0.84}, "barrier_eV": {"HSE06": 1.66, "DD-PBE0": 1.64, "HISS": 2.09}, "barrier's_range_across_methods": {"eV": 0.77, "percent_of_their_mean": 46}, "zero-point_change_eV": -0.14, "rates": {"100 °C": {"prefactor_THz": 3900.0, "log10_of_the_rate_per_second": {"r²SCAN": -2.2, "HSE06": -6.8, "DD-PBE0": -6.5, "HISS": -12.6}, "range_in_decades": 10.4, "H's_rate_over_D's": 1.1}, "250 °C": {"prefactor_THz": 2300.0, "log10_of_the_rate_per_second": {"r²SCAN": 2.7, "HSE06": -0.6, "DD-PBE0": -0.4, "HISS": -4.7}, "range_in_decades": 7.4, "H's_rate_over_D's": 1.1}, "400 °C": {"prefactor_THz": 1900.0, "log10_of_the_rate_per_second": {"r²SCAN": 5.4, "HSE06": 2.9, "DD-PBE0": 3.0, "HISS": -0.4}, "range_in_decades": 5.8, "H's_rate_over_D's": 1.1}}, "notes": ["Its prefactor is unusually large, as the modes are much softer at the saddle. The harmonic rate may be too high."]}], "notes": ["At the start, relaxing in HSE06 led to another structure, with a move of 0.6 Å, so that has no value."]}], "note_on_the_runs": "A run of rough relaxations has up to four, with the time of all and the steps of the longest.", "run_times": ["rough r²SCAN relaxations of a search, in our DFT code, 21 runs (161 atoms): 229 to 2,498 s each on 4 vCPUs (AMD EPYC, AMD EPYC 9755, Intel Xeon).", "rough r²SCAN bands, with their saddles and descents, in our DFT code, 79 runs (161 atoms): 213 to 10,870 s each on 4 vCPUs (AMD EPYC, AMD EPYC 9755, Intel Xeon).", "r²SCAN saddle search and single point, in our DFT code, 6 runs (161 atoms): 368 to 945 s each on 8 vCPUs (AMD EPYC, AMD EPYC 9755, Intel Xeon).", "single points in HSE06, DD-PBE0, HISS, with the search for lower states, in our DFT code, 10 runs (161 atoms): 44 to 61 s each on one H100.", "HSE06 saddle search and single point, in our DFT code, 5 runs (161 atoms): 37 to 53 s each on one H100.", "r²SCAN relaxation and single point, in our DFT code, 5 runs (161 atoms): 313 to 555 s each on 8 vCPUs (AMD EPYC, Intel Xeon).", "HSE06 relaxation and single point, in our DFT code, 5 runs (161 atoms): 25 to 29 s each on one H100.", "the whole cell's rough r²SCAN force constants, by finite differences, in our DFT code, 7 runs (161 atoms): 194 to 234 s each on one H100."]}